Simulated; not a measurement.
{"property": "how strain changes a point defect's energies", "host": "fcc Ir", "formula": "Ir", "defect": "a vacancy of Ir", "symbol": "v_Ir", "method": "Plane-wave PAW DFT, in a supercell of 108 sites with 6×6×6 k-points, Methfessel–Paxton smearing of 0.2 eV and the defect's own symmetry, at 0 K and without vibrations, dispersion or spin–orbit coupling. It started on that site and was rattled and relaxed, and no other site was searched. PBEsol relaxed the atoms to 0.005 eV/Å without strain, and to 0.01 at each strain of the series. r²SCAN and RPBE each moved the atoms again, without strain. Each method has its own lattice and elastic constants, and its cutoff's middle is 390 eV in PBEsol, 570 eV in r²SCAN and 390 eV in RPBE. Each relaxed cell was searched for lower electronic states of that symmetry. A strained one starts from the unstrained structure and magnetic order, so another form may come lower under strain. Dipoles come from the stress less the perfect supercell's, averaged over the defect's own symmetry.", "known_error": "On about 4×4×4 k-points the main method (PBEsol, or RPBE in Fe, Co and Ni) missed 63 measured volumes of solutes and vacancies in elemental metals by just over 25% of their mean size on average, with every clear sign right, which narrowly fails a mark that was set beforehand. It was worst in iron and for both vacancies that were checked, whose contractions came out about twice the measured ones. No compound was checked. The series' departures from straight lines depend on the k-mesh, and are unsure.", "definitions": "Strain and stress are positive in tension. The conventional cell's a lies along x and its b in the plane of x and y, and tensors are listed as xx, yy, zz, yz, xz and xy. The elastic dipole is minus the formation energy's slope in the strain, with the atoms' chemical potentials fixed. The relaxation volume is that energy's slope in the pressure, where 1 Å³ is 6.24 meV/GPa. It's the crystal's change of volume at a fixed number of sites. An atom's listed neighbours are only its nearest, and may leave out bonds that are over about a tenth longer. So these volumes and the series leave out the new site that a vacancy's atom may take elsewhere, which its formation volume and enthalpy would include. Under biaxial strain the crystal is a film on the named plane with a free face, and under uniaxial stress a bar along the named direction with free sides, both by linear elasticity.", "notes": [], "host_crystal": {"space_group": "Fm-3m", "a_b_c_Å": {"PBEsol": [3.83, 3.83, 3.83], "r²SCAN": [3.845, 3.845, 3.845], "RPBE": [3.886, 3.886, 3.886]}, "volume_per_atom_Å3": {"PBEsol": 14.05, "r²SCAN": 14.21, "RPBE": 14.67}, "bulk_modulus_GPa": {"PBEsol": 387, "r²SCAN": 378, "RPBE": 332}, "elastic_constants_in_PBEsol_GPa": {"C11": 649, "C12": 257, "C44": 286}}, "structure_in_PBEsol": {"point_group_within_0.04_Å": "m-3m", "in_words": "A site of Ir, which in the perfect crystal has 12 neighbours at a mean 2.71 Å, is empty, with 12 Ir at 2.67 Å from its middle.", "nearest_atoms_Å": ["Ir 1.89 1.89 0.00", "Ir 1.89 0.00 1.89", "Ir 1.89 0.00 -1.89", "Ir -1.89 1.89 0.00", "Ir -1.89 -1.89 0.00", "Ir 0.00 -1.89 -1.89", "Ir -1.89 0.00 1.89", "Ir 0.00 1.89 1.89", "Ir 0.00 -1.89 1.89", "Ir 1.89 -1.89 0.00", "Ir -1.89 0.00 -1.89", "Ir 0.00 1.89 -1.89"]}, "elastic_dipole_eV": {"PBEsol": [-12.6, -12.6, -12.6, 0.0, 0.0, 0.0], "r²SCAN": [-12.5, -12.5, -12.5, 0.0, 0.0, 0.0], "RPBE": [-11.1, -11.1, -11.1, 0.0, 0.0, 0.0]}, "relaxation_volume_Å3": {"PBEsol": -5.2, "r²SCAN": -5.3, "RPBE": -5.4}, "slopes_of_the_formation_energy": {"meV_per_%_of_biaxial_strain": {"(1 1 1)": {"PBEsol": 188, "r²SCAN": 186, "RPBE": 166}}, "meV_per_%_of_strain_under_uniaxial_stress": {"[1 0 0]": {"PBEsol": 55, "r²SCAN": 55, "RPBE": 49}}}, "agreement_of_the_methods": "Each of the defect's volumes and slopes has 3 methods. Of the 3 that aren't close to zero, they agree on every sign, and their range is a median 10% of the largest size.", "series_in_PBEsol": {"hydrostatic_pressure": {"volume_change_%": [-1.5, 0.0, 1.5], "pressure_GPa": [6.04, 0.0, -5.57], "defect": {"change_in_formation_energy_meV": [-200, 0, 179], "mean_distance_from_an_empty_site_of_Ir_to_its_neighbours_Å": [2.654, 2.67, 2.687]}}, "biaxial_strain_on_(1 1 1)": {"strain_%": [-2.0, -1.0, 0.0, 1.0, 2.0], "stress_GPa": [-19.63, -9.21, 0.0, 8.11, 15.22], "volume_change_per_unit_strain": 1.49, "defect": {"change_in_formation_energy_meV": [-473, -211, 0, 166, 289], "mean_distance_from_an_empty_site_of_Ir_to_its_neighbours_Å": [2.638, 2.654, 2.67, 2.688, 2.705]}}, "uniaxial_stress_along_[1 0 0]": {"strain_%": [-1.0, 0.0, 1.0], "stress_GPa": [-5.1, 0.0, 4.96], "volume_change_per_unit_strain": 0.43, "defect": {"change_in_formation_energy_meV": [-63, 0, 47], "mean_distance_from_an_empty_site_of_Ir_to_its_neighbours_Å": [2.666, 2.67, 2.675]}}}, "run_times": ["PBEsol relaxation, in the DFT code (107 atoms): 30 s on 32 vCPUs (AMD EPYC).", "PBEsol relaxation and search for lower states of the perfect supercell, in the DFT code (108 atoms): 84 s on 32 vCPUs (AMD EPYC).", "PBEsol relaxation and search for lower states, in the DFT code (107 atoms): 273 s on 32 vCPUs (AMD EPYC).", "PBEsol relaxations and searches for lower states under strain of the perfect supercell, in the DFT code, 3 runs (108 atoms): 140 to 717 s each on 32 vCPUs (AMD EPYC).", "PBEsol relaxations and searches for lower states under strain, in the DFT code, 3 runs (107 atoms): 527 to 1,043 s each on 32 vCPUs (AMD EPYC).", "r²SCAN relaxation and search for lower states of the perfect supercell, in the DFT code (108 atoms): 157 s on 32 vCPUs (AMD EPYC).", "r²SCAN relaxation and search for lower states, in the DFT code (107 atoms): 742 s on 32 vCPUs (AMD EPYC).", "RPBE relaxation and search for lower states of the perfect supercell, in the DFT code (108 atoms): 80 s on 32 vCPUs (AMD EPYC).", "RPBE relaxation and search for lower states, in the DFT code (107 atoms): 288 s on 32 vCPUs (AMD EPYC)."]}